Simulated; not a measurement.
{"formula": "La2AgAu3Si4", "space_group": "P-4m2", "property": "orbital make-up of the electronic states", "method": {"name": "r²SCAN, with Löwdin's projections of the states", "program": "our DFT code", "known_error": "In our tests on 61 crystals, our DFT code and VASP agreed within 0.05 eV on a centre and 1 point on a share nine times in ten, but another choice of orbitals often changes a share by 10 to 60% of itself, and typically moves a centre by 0.1 eV, or by 0.3 for an early metal's d and 0.7 for a metal's p."}, "notes": ["Our DFT code projects the states on free atoms' orbitals, made orthogonal by Löwdin's method, and our own script averages over energy, so counts and shares are approximate.", "A shell's centre is the mean energy of the middle 80% of its filled states, over all its element's atoms, and its marks are the means around their 10% and 90% points. Its count includes its share of the bonds, so a formally empty shell has one too.", "Energies are from the Fermi level, and states are counted down to −12 eV, or −17 for La 5d and Si 3p. A shell may have gaps between its marks, so its centre is a mean and needn't be a level. Weight in a distant band can pull a mark far out, and the centre too.", "Densities of states are of both spins, and are converged to about 5%, except beside narrow peaks and in dips. Those at the Fermi level are averaged over about 0.1 eV, so beside a steep edge they take in its tail.", "The rest of the states lies in shells that aren't named, such as most elements' outer s, or in no orbital, as between the atoms. Most metals' empty p shells aren't projected on, so their neighbours' counts and shares take in part of that weight.", "The d shell of La is wide enough to take in part of the neighbours' states, so its weight in the filled states and at the Fermi level can be too high.", "The f shell of La is empty in the free atom, so its count is mixed in from other states, and its weight in the filled states and at the Fermi level depends much on the projection.", "These states are calculated without spin–orbit coupling, which would split Au 5d."], "values": {"filled_shells": {"La 5d": {"electrons_per_atom": 2.3, "centre_eV": -2.85, "lower_mark_eV": -8.1, "upper_mark_eV": -0.5}, "La 4f": {"electrons_per_atom": 0.2, "centre_eV": -1.96, "lower_mark_eV": -6.3, "upper_mark_eV": -0.2}, "Ag 4d": {"electrons_per_atom": 9.7, "centre_eV": -5.46, "lower_mark_eV": -6.5, "upper_mark_eV": -4.1}, "Au 5d": {"electrons_per_atom": 9.5, "centre_eV": -5.87, "lower_mark_eV": -7.3, "upper_mark_eV": -3.9}, "Si 3p": {"electrons_per_atom": 3.0, "centre_eV": -3.55, "lower_mark_eV": -7.2, "upper_mark_eV": -0.8}}, "states_at_the_fermi_level_per_eV_per_atom": 0.28, "mean_states_per_eV_per_atom_in_ranges_from_the_fermi_level": {"−1.5 to 0 eV": 0.42, "−0.3 to 0 eV": 0.35, "0 to 0.3 eV": 0.27, "0 to 1.5 eV": 0.31}, "shares_at_the_fermi_level_percent": {"Si 3p": 38, "La 5d": 28, "Au 5d": 10, "La 4f": 6, "Ag 4d": 3, "the rest": 15}, "states_at_the_fermi_level_per_eV_per_atom_of_its_element": {"La 5d": 0.4, "La 4f": 0.083, "Ag 4d": 0.074, "Au 5d": 0.092, "Si 3p": 0.27}}, "structure": {"cell": {"a": 4.399, "c": 10.225}, "sites": [["La", "2g", 0, 0.5, 0.2537], ["Ag", "1a", 0, 0, 0], ["Au", "1b", 0.5, 0.5, 0], ["Au", "2g", 0, 0.5, 0.6215], ["Si", "1c", 0.5, 0.5, 0.5], ["Si", "1d", 0, 0, 0.5], ["Si", "2g", 0, 0.5, 0.8647]], "relaxed_in": "r²SCAN", "starting_structure": "a calculated one from the Alexandria database"}, "ground_state": {"method": "r²SCAN", "program": "our DFT code", "energy_above_hull_meV_per_atom": 38, "magnetic_order": "none"}, "notes_on_the_results": {"notes": ["Within 1.5 eV of the Fermi level the density of states, per eV and atom and averaged over about 0.1 eV, is highest (0.54) at the upper end of that range. Within 1.5 eV of the Fermi level it is lowest (0.24) at +0.70 eV."]}, "run_times": {"this_property": ["Our DFT code, r²SCAN single point with density of states (10 atoms, 256 k-points, 1,575-point k-mesh for the density of states): 29 s on 16 vCPUs (AMD EPYC)."]}}